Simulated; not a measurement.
{"formula": "Cs2CuVS4", "space_group": "Fddd", "property": "band gap", "method": {"name": "HSE06, without phonons or spin–orbit coupling, but for the values that name the coupling", "program": "dft", "known_error": "In our tests on nine compounds of Cu with an early transition metal, HSE06 was usually too wide, by 0.3 eV on average, and in two such oxides of Ag it was within 0.25."}, "notes": ["HSE06's band edges were sought on its k-mesh, at points where the ground state's bands lie at or near their edges, and where its own levels pointed to a narrower gap. So a place that symmetry doesn't fix is usually taken from those bands, and is only rough.", "Coordinates of k are in the reciprocal axes of the conventional cell."], "values": {"band_gap_eV": 2.29, "gap_type": "indirect", "valence_top_at": "near k = (0.56, 0, 0.11)", "conduction_bottom_at": "Γ", "least_direct_gap_eV": 2.64, "least_direct_gap_at": "near k = (0.58, 0, 0.06)", "band_gap_with_spin_orbit_eV": 2.29}, "structure": {"origin_choice": 2, "cell": {"a": 5.432, "b": 13.901, "c": 24.212}, "sites": [["Cs", "16g", 0.125, 0.125, 0.4472], ["Cu", "8a", 0.125, 0.125, 0.125], ["V", "8b", 0.125, 0.125, 0.625], ["S", "32h", 0.1074, 0.2851, 0.9262]], "relaxed_in": "r²SCAN+rVV10", "starting_structure": "a calculated one, made by putting other elements into a structure from the Materials Project or the Crystallography Open Database and relaxing it with the learned potential PET-OMat"}, "ground_state": {"method": "r²SCAN+rVV10", "program": "dft", "energy_above_hull_meV_per_atom": 0, "band_gap_eV": 1.43, "magnetic_order": "none"}, "notes_on_the_results": {"notes": ["Spin–orbit coupling doesn't change the gap in r²SCAN on this structure, and so is taken not to change HSE06's."]}, "run_times": {"this_property": ["HSE06 single point with band energies (16 atoms, 40 k-points, bands at 2 k-points): 56 s on 32 vCPUs (Intel Xeon).", "r²SCAN single point, 2 runs (16 atoms): 17 s (20 k-points) and 32 s (80 k-points) on 4 vCPUs (Intel Xeon).", "r²SCAN single point with band energies (16 atoms, 20 k-points, bands at 64 k-points): 18 s on 16 vCPUs (Intel Xeon).", "r²SCAN single point with band energies, 2 runs (16 atoms, 20 k-points): 29 s (bands at 20 k-points) and 30 s (bands at 21 k-points) on 4 vCPUs (Intel Xeon).", "r²SCAN+SOC single point with band energies (16 atoms, 20 k-points, with a search for the band edges over many further k-points): 42 s on 16 vCPUs (Intel Xeon).", "Together these used 53 vCPU-minutes.", "Of these, the runs added for a study of the band edges with spin–orbit coupling (methods run: r²SCAN, r²SCAN+SOC) used 23 vCPU-minutes.", "A calculation may also rest on runs that weren't added for it."]}}